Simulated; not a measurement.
{"formula": "Ag2VO(P2O7)", "space_group": "P2_1/c", "property": "surface energy and band edges", "of": {"face": "(0 1 1)", "termination": "Ag (out of Ag2O), with half a plane of O at 0.33 Å, half a plane of O at 0.45 Å, AgO (out of Ag2O) at 0.76 Å and O at 1.36 Å beneath it as cut"}, "method": {"name": "r²SCAN+U (U = 1 eV on V) on a slab, with HSE06 for the band edges that are marked so", "program": "dft", "known_error": "Magnets with a gap are untested, and on ten faces of other crystals ionisation energies were on average 0.8 eV too low in r²SCAN and 0.4 eV off in HSE06, and up to 1.7 and 1.1 too low. No slab in those tests had a U."}, "notes": ["The slab was started in the crystal's magnetic order, and no other was tried at the face.", "The band edges are the crystal's own, and leave out the face's states in the gap.", "The moments are sizes, for each element's outermost atoms, however deep those lie. Each is within a sphere whose radius is about 0.4 of its atom's shortest bond, so a change in that bond at the face changes the value by that alone.", "The cut isn't flat, but goes round some atoms.", "In the slab's middle, the orbitals that have a U started from the crystal's own filling. Near its faces they went on from a thinner slab's, which had started from that too. The free atoms were slightly shaken. The outer ions' other fillings weren't searched, and one may lie lower.", "The slab is bare and stoichiometric. A learned potential (PET-OMat) chose its cut and starting positions, from which r²SCAN+U relaxed it, with its middle held. A reconstruction may have been missed.", "The remaining notes are on the crystal's structure and ground state.", "r²SCAN+U can choose the wrong magnetic order, or give one to a crystal that really has none.", "A U can give moments to a compound with one d electron that really has none, as it does the metal SrVO₃, and VO₂, whose ions really pair."], "caution": "Some of these results are doubtful; see the notes after them.", "structure": {"cell": {"a": 7.669, "b": 13.746, "c": 6.278, "beta": 99.32}, "sites": [["Ag", "4e", 0.0323, 0.1448, 0.4246], ["Ag", "4e", 0.45, 0.2096, 0.3507], ["V", "4e", 0.2752, 0.5776, 0.7341], ["P", "4e", 0.1381, 0.1265, 0.965], ["P", "4e", 0.328, 0.5209, 0.2509], ["O", "4e", 0.0366, 0.6405, 0.6873], ["O", "4e", 0.1307, 0.0531, 0.1436], ["O", "4e", 0.2157, 0.2235, 0.0487], ["O", "4e", 0.2175, 0.5415, 0.0301], ["O", "4e", 0.2781, 0.5911, 0.4179], ["O", "4e", 0.2766, 0.0866, 0.8161], ["O", "4e", 0.3954, 0.6728, 0.8174], ["O", "4e", 0.4759, 0.0195, 0.2589]], "relaxed_in": "r²SCAN+U (U = 1 eV on V)", "starting_structure": "a measured one from the Crystallography Open Database", "slab": {"atoms": 156, "thickness_A": 16.9, "surface_cell": {"a": 7.67, "b": 15.11, "gamma": 86.1}}}, "values": {"surface_energy_J_per_m2": 0.59, "ionisation_energy_eV": 6.06, "electron_affinity_eV": 4.07, "ionisation_energy_hse06_eV": 7.11, "electron_affinity_hse06_eV": 3.5, "gap_at_face_eV": 1.86, "filled_surface_states_above_valence_top_eV": 0.13, "tensile_surface_stress_averaged_over_directions_N_per_m": 0.1, "outer_atoms_move_out_from_slab_middle_A": {"Ag": -0.25}, "moment_within_spheres_of_topmost_atoms_μB": {"V": 0.74}, "their_moment_within_spheres_in_the_crystal_μB": {"V": 0.76}}, "ground_state": {"method": "r²SCAN+U", "program": "dft", "energy_above_hull_meV_per_atom": 0, "magnetic_order": "ferrimagnetic", "kind_of_order_is_decided_in_this_method": false}, "notes_on_the_results": {"notes": ["In HSE06 the crystal and the slab may have their open shells in different states, so its band edges are less sure.", "The cut breaks 8.6 Ag–O (2.28 to 2.58 Å) and 3.5 V–O (2.04 Å) bonds per nm², besides 10.4 Ag–O (2.69 to 3.06 Å) contacts, for the two new faces together.", "Another cut of this face gives 0.54 J/m².", "The remaining notes are on the crystal's structure and ground state.", "The magnetic order is undecided, since the lowest states are too close to rank with confidence.", "The gap depends on the order: in r²SCAN+U and on the same k-points, another state, with opposed spins and no net moment, has a gap that is 0.18 eV wider."]}, "run_times": {"this_property": ["The learned potential PET-OMat, first guess at the structure, which DFT may not use (52 atoms): 15 s on 4 vCPUs (AMD EPYC).", "The learned potential PET-OMat, screening and relaxations of candidate slabs, 6 runs: from 10 s (at most 96 atoms) to 25 min (at most 200 atoms, 11 faces) on 16 vCPUs (AMD EPYC), summing to 38 min.", "r²SCAN+U relaxation in a fixed cell, 11 runs (spin-polarised): from 1.7 min (52 atoms, 24 k-points, 8 steps) to 12 min (156 atoms, 6 k-points, cell with vacuum, 10 steps) on 16 vCPUs, summing to 60 min.", "r²SCAN+U single point, 15 runs (spin-polarised): from 17 s (52 atoms, 4 k-points, cell with vacuum) to 10 min (156 atoms, 6 k-points, cell with vacuum) on 16 vCPUs, summing to 37 min.", "r²SCAN+U single point with band energies, 5 runs (spin-polarised): from 52 s (52 atoms, 12 k-points, bands at 1 k-point) to 18 min (156 atoms, 6 k-points, bands at 17 k-points, cell with vacuum) on 16 vCPUs, summing to 45 min.", "HSE06 single point with band energies (52 atoms, 12 k-points, bands at 3 k-points, spin-polarised): 3.7 min on 32 vCPUs (Intel Xeon).", "HSE06 single point (52 atoms, 4 k-points, spin-polarised, cell with vacuum): 24 min on 16 vCPUs (AMD EPYC).", "HSE06 single point, 3 runs (104 atoms, 2 k-points, spin-polarised, cell with vacuum): 50 to 65 min each on 32 vCPUs (AMD EPYC), summing to 2.8 h.", "Together these used 145 vCPU-hours.", "These runs were for 4 cuts of its faces together."]}}